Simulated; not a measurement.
{"formula": "Sr2ZnP2", "space_group": "Ibam", "property": "point defect", "of": {"defect": "Er on Sr's site"}, "method": {"name": "r²SCAN+rVV10 supercell at one k-point, searched from several starting structures in PBEsol, corrected for its size, and set against HSE06's band edges, with the 4f electrons of Er held in the core, as many as Er³⁺ has", "program": "VASP 6.6.1, with our DFT code for the band edges and the permittivity, and pydefect 0.10.1 for the correction", "known_error": "This sort of defect wasn't checked systematically, but donors' levels deeper than 0.1 eV were 0.4 eV from measured ones on average, and anion vacancies' 0.6 eV; any level at which the 4f shell of Er gains or loses an electron is missing, and so is any charge that needs one; formation energies were 0.5 eV off for Schottky and Frenkel pairs, nearly all in halides, and a like calculation of neutral oxygen vacancies was 0.8 eV off."}, "notes": ["Charges from +1 to −1 were calculated, in a supercell of 50 atoms whose images lie 11.6 Å apart. There, at one mean-value k-point, away from Γ, VASP relaxed ten defect structures with PBEsol, and then, with r²SCAN+rVV10, the best at each charge that the defect held. A relaxation stops, often at its first step in the second functional, once it is predicted to gain under 4 meV more in the first or 8 meV in the second, and that gain is counted. One that runs out of steps may have up to 50 meV left. The size correction (after Kumagai and Oba) uses a static permittivity of 14 to 21 by axis.", "Only the nearest neighbours are listed, so longer bonds may be left out."], "caution": "Some of these results are doubtful; see the notes after them.", "structure": {"cell": {"a": 6.443, "b": 12.456, "c": 6.173}, "sites": [["Sr", "8j", 0.1912, 0.3594, 0], ["Zn", "4a", 0, 0, 0.25], ["P", "8j", 0.2089, 0.1109, 0]], "relaxed_in": "r²SCAN+rVV10", "starting_structure": "a calculated one from the Open Quantum Materials Database"}, "values": {"host_band_gap_eV": 1.4, "stable_charges": [1, 0], "transition_levels": [{"charges": "+1/0", "above_valence_band_eV": 1.37, "below_conduction_band_eV": 0.03, "kind": "shallow donor"}], "formation_energy_with_fermi_level_at_valence_band_top_eV": {"+1": 0.31, "0": 1.68}, "formation_energy_with_fermi_level_in_mid_gap_eV": 1.01, "growth_for_these_energies": {"favours_the_defect": "most", "chemical_potentials_from_elements_at_0_K_eV": {"Er": -2.57, "Sr": -1.55}, "in_equilibrium_with": ["solid Sr₄Zn₅₁ from the Materials Project", "solid SrZn₂P₂ from the Materials Project", "solid ErP from the Materials Project"]}}, "ground_state": {"method": "r²SCAN+rVV10", "program": "our DFT code", "energy_above_hull_meV_per_atom": 0, "magnetic_order": "none"}, "notes_on_the_results": {"notes": ["Aligned by the mean electrostatic potential, HSE06's valence-band top lies 0.27 eV below r²SCAN+rVV10's, and its conduction-band bottom 0.14 eV above r²SCAN+rVV10's, whose gap is 0.99 eV with the supercell's settings. Unless it is said below, a deep level stays put while those edges move, so its depth changes by that edge's shift.", "The level (+1/0) is shallow: no deeper state of its electron was found by a search that began in PBEsol, and a hydrogen-like model with a calculated band mass of 0.61 free-electron masses binds it by roughly 0.028 eV.", "At a charge of +1, it has 6 P at 2.95 to 3.12 Å, 2 Zn at 2.97 Å and 6 Sr at 4.00 to 4.31 Å, where Sr had 2 Zn at 3.07 Å, 6 P at 3.10 to 3.36 Å and 6 Sr at 3.95 to 4.22 Å.", "The 4f electrons of Er are held in the core, so any band edge, level or trapping that they would bring is left out. At a charge of −1 the extra electrons spread widely from each of the search's usual starting structures that settled in PBEsol, whose conduction band lies too low. So four distorted starting structures were relaxed again at a k-point where that band lies 0.49 eV higher. None gave a settled structure with those electrons localised in the gap. A DX centre isn't ruled out.", "The remaining notes are on the crystal's structure and ground state.", "At its size, the gap in r²SCAN+rVV10 is typically 20 to 40% too narrow, by our tests, and can be under half the real one."]}, "run_times": {"this_property": ["Our DFT code, r²SCAN single point, 2 runs (10 atoms): 10 s (36 k-points) and 14 s (147 k-points) on 4 vCPUs (AMD EPYC).", "Our DFT code, r²SCAN single point with band energies, 2 runs (10 atoms, 36 k-points): 8 s (bands at 8 k-points) and 21 s (bands at 63 k-points) on 4 vCPUs (AMD EPYC).", "Our DFT code, HSE06 single point with band energies (10 atoms, 75 k-points, bands at 1 k-point): 2.1 min on 16 vCPUs (Intel Xeon).", "Our DFT code, r²SCAN single point with band energies (10 atoms, 75 k-points, bands at 4 k-points): 10 s on 4 vCPUs (Intel Xeon).", "Our DFT code, r²SCAN DFPT Γ-point phonons, permittivity and Born charges with their ground state (10 atoms, 96 k-points, further k-points of its own for the field's response): 40 s on 16 vCPUs (Intel Xeon).", "pydefect, finite-size charge corrections, 9 runs: 1 to 2 s each on 4 vCPUs (AMD EPYC), summing to 10 s.", "Its runs, timed or not, include those on the perfect crystal, and any on an element, but not those behind its hull of competing phases."]}}